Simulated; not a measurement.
{"formula": "Sr2NbVO6", "space_group": "C2/m", "property": "band gap and magnetic moments under pressure", "method": {"name": "r²SCAN+U (U = 1 eV on V), from cells of slightly less and more volume with the shape and atoms relaxed, at 0 K", "program": "dft", "known_error": "In our tests of r²SCAN on nine mostly stiff crystals without moments, the gap's dE/d ln V was on average 1.0 eV from the measured one and its dE/dP 7 meV per GPa, though a soft crystal's error per GPa can be many times that, and those tests say nothing of a magnet's slopes."}, "notes": ["The remaining notes are on the crystal's structure and ground state.", "The crystal's structure is within 0.1 Å of space group I4/m.", "In our tests on oxides, the gap in r²SCAN with a U missed measured ones by 0.5 eV on average, and was about as often too wide as too narrow.", "r²SCAN+U can choose the wrong magnetic order, or give one to a crystal that really has none."], "caution": "Some of these results are doubtful; see the notes after them.", "values": {"gap_slope_with_pressure_meV_per_GPa": null, "gap_slope_with_log_volume_eV": null, "least_direct_gap_slope_with_log_volume_eV": null, "log_moment_slope_with_log_volume": null, "hydrostatic_bulk_modulus_GPa": null}, "structure": {"cell": {"a": 7.921, "b": 7.999, "c": 7.852, "beta": 90.01}, "sites": [["Sr", "8j", 0.2497, 0.2498, 0.2498], ["Nb", "2a", 0, 0, 0], ["Nb", "2d", 0, 0.5, 0.5], ["V", "2b", 0, 0.5, 0], ["V", "2c", 0, 0, 0.5], ["O", "4g", 0, 0.2454, 0], ["O", "4h", 0, 0.249, 0.5], ["O", "4i", 0.0314, 0, 0.7489], ["O", "4i", 0.2508, 0, 0.0313], ["O", "4i", 0.2546, 0, 0.4675], ["O", "4i", 0.4681, 0, 0.7508]], "relaxed_in": "r²SCAN+U (U = 1 eV on V)", "starting_structure": "a calculated one from the Alexandria database"}, "ground_state": {"method": "r²SCAN+U", "program": "dft", "energy_above_hull_meV_per_atom": 0, "band_gap_eV": 0.87, "magnetic_order": "antiferromagnetic"}, "notes_on_the_results": {"notes": ["Under pressure the cell has a strain that costs next to nothing, so no slope is given.", "Its elastic constants didn't settle whether the structure is mechanically stable, and these results are for it with its symmetry kept.", "The remaining notes are on the crystal's structure and ground state.", "The crystal's relaxation began in space group P2_1/c with 20 atoms in the primitive cell, and didn't keep that symmetry."]}, "run_times": {"this_property": ["r²SCAN+U relaxation in a fixed cell, 7 runs (40 atoms, 90 k-points, spin-polarised): from 69 s (1 step) to 5.6 min (9 steps) on 16 vCPUs, summing to 31 min."]}}